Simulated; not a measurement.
{"series": "AlI3* → AlI2* + I* on Al₃Sc(111)", "what_changes": "the layer that covers the face", "about": "These values are gathered from the members' own records, and the series may have further members that aren't given here. A pair of members is compared in the methods that have both. The methods disagree on it if two put it in opposite orders, each by more than any stated margin, and it's otherwise too close to tell if one is within that margin. Signs are counted likewise. A percentage is null where the mean size is within the margin. Agreement between methods doesn't show that they're right.", "quantities": [{"quantity": "the top above the free molecule, in eV", "methods_and_checks": ["Plane-wave PAW DFT. rev-vdW-DF2 made the structures and vibrations, from starts that learned potentials proposed, and r²SCAN+rVV10, optB88-vdW and RPBE are single points on those structures. optB88-vdW is close kin to rev-vdW-DF2, so their agreement shows little. RPBE has no dispersion, so it binds large fragments too weakly, to the slab and to each other. A star marks what is adsorbed. Energies are electronic, with no zero-point energy unless they say so. PET-MAD ran with D3 dispersion. A covered cell keeps its whole layer, and no barrier to getting through that is counted. Against 15 barriers of small molecules on Ru, Rh, Ir and NiAl, derived from measurements (three are those of functionals that match molecular beams, one of them RPBE), the mean absolute error was 0.41 eV (46% of the mean size) in rev-vdW-DF2, 0.50 (55%) in r²SCAN+rVV10, 0.35 (39%) in optB88-vdW and 0.16 (18%) in RPBE. On average rev-vdW-DF2 put the 7 from the gas 0.56 eV (77%) too low, the 5 splittings on the surface 0.29 eV (31%) too low and the 3 recombinations 0.28 eV (22%) too high. In rev-vdW-DF2, 29 differences between them of over 0.2 eV (0.87 on average) were 58% off, and 86% had the right sign. So rev-vdW-DF2 missed our pass mark (0.2 eV and 25%, with differences under 50% off and 85% right in sign). RPBE met it. Trends between faces are barely tested. No measured case had a halogen, a precursor or a large ligand, or was on Mo or a silicide. That check is of clean faces. Among spectators only two values were checked, water's binding among O on Ru and CO's barrier to burning among O on Rh (with 0.44 of a layer, against the measured 0.5), and the mean absolute error was 0.18 eV (20% of the mean size) in rev-vdW-DF2, 0.33 (37%) in r²SCAN+rVV10, 0.18 (21%) in optB88-vdW and 0.27 (30%) in RPBE. These are too few for a pass."], "members": [{"member": "none", "rev-vdW-DF2": -2.34, "r²SCAN+rVV10": -2.35, "optB88-vdW": -2.35, "RPBE": -1.13}, {"member": "(MeCp)*, 5 in the cell, or 2.5 a nm² (MeCp is methylcyclopentadienyl, C6H7)", "note": "Its own record lists doubts.", "rev-vdW-DF2": -1.54, "r²SCAN+rVV10": -1.58, "optB88-vdW": -1.59, "RPBE": 0.48}, {"member": "Me-amd*, 5 in the cell, or 2.5 a nm² (Me-amd is N,N'-dimethylacetamidinate, C4H9N2)", "note": "Its own record lists doubts.", "rev-vdW-DF2": -1.88, "r²SCAN+rVV10": -2.0, "optB88-vdW": -1.98, "RPBE": -0.11}, {"member": "acac*, 5 in the cell, or 2.5 a nm² (acac is acetylacetonate, C5H7O2)", "note": "Its own record lists doubts. ", "rev-vdW-DF2": -1.54, "r²SCAN+rVV10": -1.62, "optB88-vdW": -1.62, "RPBE": 1.05}, {"member": "(Cp)*, 6 in the cell, or 3.0 a nm² (Cp is cyclopentadienyl, C5H5)", "note": "Its own record lists doubts.", "r²SCAN+rVV10": -0.59, "optB88-vdW": -0.76, "RPBE": 0.33}, {"member": "N(CH3)2*, 5 in the cell, or 4.3 a nm²", "note": "Its own record lists doubts. ", "rev-vdW-DF2": -0.07, "r²SCAN+rVV10": 0.1, "optB88-vdW": -0.27, "RPBE": 1.45}, {"member": "Br*, 9 in the cell, or 7.7 a nm²", "rev-vdW-DF2": 0.85, "r²SCAN+rVV10": 1.0, "optB88-vdW": 0.68, "RPBE": 1.81}, {"member": "Cl*, 10 in the cell, or 8.6 a nm²", "note": "Its own record lists doubts.", "r²SCAN+rVV10": 0.23, "optB88-vdW": 0.16, "RPBE": 2.09}, {"member": "Al*, 19 in the cell, or 16.4 a nm²", "note": "Its own record lists doubts.", "rev-vdW-DF2": -2.32, "r²SCAN+rVV10": -2.0, "optB88-vdW": -2.39, "RPBE": -1.29}]}]}